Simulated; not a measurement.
{"formula": "CaPb4S5", "space_group": "Immm", "property": "relaxed structure and formation energy", "method": {"name": "r²SCAN+rVV10", "program": "dft"}, "notes": ["A learned potential took the relaxation's first steps, and DFT finished it. No distortion of lower symmetry was looked for, except any that an order of spins or orbitals brings, so the crystal may be unstable against one.", "The values with spin–orbit coupling rest on a further run, with no atom moved. All the others leave it out. In our tests on four compounds of Pb, formation energies lay 0.12 eV per atom below measured enthalpies on average without the coupling, and 0.03 below with it.", "The hull is built from a list of measured and predicted phases of these elements, in the same method. Most of those were relaxed by a learned potential and then loosely by DFT, which in a few left the potential's cell as it was.", "Without spin–orbit coupling, which lowers free atoms of Tl, Pb, Bi and Po, the cohesive energy is too high.", "A label such as Pb1 counts that element's sites, in the structure's order.", "The formation energy is relative to fcc Ca, fcc Pb and orthorhombic S₈.", "Without spin–orbit coupling, the gap in r²SCAN+rVV10 of a compound of Pb, Bi or Po can be far wider than the real one, as it is in PbTe and Bi₂Te₃.", "With spin–orbit coupling a gap in r²SCAN+rVV10 is usually too narrow, so it needn't be nearer the real one than the gap without."], "values": {"formation_energy_eV_per_atom": -1.023, "energy_above_hull_meV_per_atom": 10, "cohesive_energy_eV_per_atom": 4.02, "band_gap_eV": 1.04, "gap_is_direct": false, "least_direct_gap_eV": 1.14, "density_g_per_cm3": 6.67, "volume_Å3_per_atom": 25.64, "magnetic_order": "none", "formation_energy_with_spin_orbit_eV_per_atom": -0.926, "band_gap_with_spin_orbit_eV": 0.58, "least_direct_gap_with_spin_orbit_eV": 0.58, "dimensions_of_bonding": 3, "is_polar": false, "nearest_neighbours_Å": {"Ca–S": 2.85, "Pb–S": 2.93}, "neighbours": {"Ca": "6 S (4 at 2.85 and 2 at 2.95 Å) [CaS₆ octahedron, angles 87 to 93°]", "Pb1": "6 S (2 at 2.94, 2 at 2.95 and 2 at 3.02 Å) [PbS₆ octahedron]", "Pb2": "6 S (2 at 2.93, 2 at 2.95 and 2 at 2.99 Å) [PbS₆ octahedron]", "S1": "4 Pb at 2.93 Å and 2 Ca at 2.95 Å", "S2": "2 Ca at 2.85 Å and 4 Pb (2 at 2.95 and 2 at 3.02 Å)", "S3": "6 Pb (2 at 2.94, 2 at 2.95 and 2 at 2.99 Å)"}, "lowest_mixture_of_other_formulas": [{"formula": "PbS", "space_group": "Fm-3m", "share_of_atoms": 0.8, "formation_energy_eV_per_atom": -0.671, "structure_is_from": "the Materials Project"}, {"formula": "CaS", "space_group": "Fm-3m", "share_of_atoms": 0.2, "formation_energy_eV_per_atom": -2.485, "structure_is_from": "the Materials Project"}], "energy_above_that_mixture_meV_per_atom": 10}, "structure": {"cell": {"a": 4.157, "b": 5.898, "c": 20.915}, "sites": [["Ca", "2a", 0, 0, 0], ["Pb", "4i", 0, 0, 0.1986], ["Pb", "4i", 0, 0, 0.4009], ["S", "2d", 0.5, 0, 0.5], ["S", "4j", 0.5, 0, 0.0935], ["S", "4j", 0.5, 0, 0.2983]], "relaxed_in": "r²SCAN+rVV10", "before_relaxation": {"source": "a calculated one from the Alexandria database", "space_group": "Immm", "cell": {"a": 4.197, "b": 5.95, "c": 21.099}, "sites": [["Ca", "2a", 0, 0, 0], ["Pb", "4i", 0, 0, 0.1986], ["Pb", "4i", 0, 0, 0.4012], ["S", "2d", 0.5, 0, 0.5], ["S", "4j", 0.5, 0, 0.0933], ["S", "4j", 0.5, 0, 0.2984]]}}, "notes_on_the_results": {"notes": ["Through its 6 S, Ca shares edges with 2 Ca and 10 Pb, and corners with 2 Ca (Ca–S–Ca 180°) and 4 Pb. Through its 6 S, Pb1 shares edges with 1 Ca and 11 Pb, and corners with 2 Ca and 4 Pb (Pb–S–Pb 177 to 179°). Through its 6 S, Pb2 shares edges with 4 Ca and 8 Pb, and corners with 6 Pb (Pb–S–Pb 175 to 180°).", "Another structure of this formula, one from Alexandria in space group I4/m, lies 2 meV per atom below the crystal, which counts as a tie, and has nearly the same volume.", "No moments survive from a start with parallel spins.", "The band gap is indirect, from a point near k = (0, 0.46, 0) to the zone-boundary point k = (0.5, 0.5, 0). The least direct gap lies at a point near k = (0, 0.46, 0). Here k is in the reciprocal axes of the conventional cell."], "on_the_method": {"known_error": "On compounds with a large volume per atom in our tests, it missed measured formation enthalpies by 0.06 eV per atom and volumes by 1.7% on average. Its competing phases and elements may have used any of our builds. Put on one zero, their energies agreed within 0.13 meV per atom in nine of ten, but about one magnetic run in fifty ended in another state."}}, "run_times": {"relaxation_and_ground_state": ["The learned potential PET-MAD, first guess at the structure, which DFT may not use (10 atoms): 9 s on 4 vCPUs (AMD EPYC).", "r²SCAN+rVV10 single point, 2 runs (10 atoms): 8 s (25 k-points) and 18 s (40 k-points, spin-polarised) on 4 vCPUs (Intel Xeon).", "r²SCAN+rVV10 relaxation (10 atoms, 40 k-points, 6 steps): 23 s on 4 vCPUs (Intel Xeon).", "r²SCAN+rVV10 relaxation (10 atoms, 200 k-points, 4 steps): 12 s on 16 vCPUs (Intel Xeon).", "r²SCAN+rVV10 single point with band energies (10 atoms, 40 k-points, bands at 62 k-points): 5 s on 16 vCPUs (Intel Xeon).", "r²SCAN+rVV10 single point with band energies, 2 runs (10 atoms, 40 k-points): 13 s (bands at 9 k-points) and 22 s (bands at 48 k-points) on 4 vCPUs (Intel Xeon).", "r²SCAN+rVV10+SOC single point with band energies, 2 runs (10 atoms, 25 k-points): 4 s (bands at 11 k-points) and 7 s (with a search for the band edges over many further k-points) on 16 vCPUs.", "Together these used 14 vCPU-minutes."]}}